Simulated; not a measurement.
{"formula": "RbSrCdCl5", "space_group": "C2/c", "property": "electric field gradients and quadrupole couplings", "method": {"name": "r²SCAN+rVV10", "program": "dft", "known_error": "In our tests on 74 crystals, 83 quadrupole couplings of various elements lay typically 10% from the measured ones, and within 25% four times in five, though small ones can be far off."}, "notes": ["The gradients are for atoms at rest. Vzz is the tensor's principal value of largest size. A coupling is the size of eQVzz/h, for the isotope's tabulated quadrupole moment Q (Stone, IAEA, INDC(NDS)-0833, 2021). A site's number counts its element's sites in the structure's order.", "The remaining notes are on the crystal's structure and ground state.", "The gap of a halide in r²SCAN+rVV10 is typically 25 to 35% too narrow, by our tests."], "structure": {"cell": {"a": 9.07, "b": 12.563, "c": 9.943, "beta": 111.56}, "sites": [["Rb", "4e", 0, 0.3503, 0.25], ["Sr", "4a", 0, 0, 0], ["Cd", "4e", 0, 0.6808, 0.25], ["Cl", "4e", 0, 0.0982, 0.25], ["Cl", "8f", 0.1258, 0.2073, 0.6185], ["Cl", "8f", 0.1732, 0.4351, 0.9484]], "relaxed_in": "r²SCAN+rVV10", "starting_structure": "a calculated one from the Alexandria database"}, "values": {"sites": {"Rb": {"Vzz_1e21_V_per_m2": 4.37, "asymmetry": 0.1, "isotope": "87Rb", "quadrupole_coupling_size_MHz": 14.1, "highest_NQR_line_MHz": 7.06}, "Sr": {"Vzz_1e21_V_per_m2": -6.19, "asymmetry": 0.01, "isotope": "87Sr", "quadrupole_coupling_size_MHz": 45.7, "highest_NQR_line_MHz": 7.61}, "Cd": {"Vzz_1e21_V_per_m2": 4.21, "asymmetry": 0.74}, "Cl1": {"Vzz_1e21_V_per_m2": -1.61, "asymmetry": 0.56, "Vzz_axis": "at 78° to its shortest bond (to Sr)", "isotope": "35Cl", "quadrupole_coupling_size_MHz": 3.18, "highest_NQR_line_MHz": 1.67}, "Cl2": {"Vzz_1e21_V_per_m2": 9.66, "asymmetry": 0.15, "Vzz_axis": "towards a neighbouring Cd", "isotope": "35Cl", "quadrupole_coupling_size_MHz": 19.1, "highest_NQR_line_MHz": 9.58}, "Cl3": {"Vzz_1e21_V_per_m2": 9.46, "asymmetry": 0.1, "Vzz_axis": "towards a neighbouring Cd", "isotope": "35Cl", "quadrupole_coupling_size_MHz": 18.7, "highest_NQR_line_MHz": 9.36}}}, "ground_state": {"method": "r²SCAN+rVV10", "program": "dft", "energy_above_hull_meV_per_atom": 95, "magnetic_order": "none"}, "notes_on_the_results": {"notes": ["By Löwdin's projections, Cl1's p orbital along the axis of Vzz holds 1.88 electrons, and the two across it 1.85 each on average; Cl2's p orbital along the axis of Vzz holds 1.80 electrons, and the two across it 1.92 each on average; Cl3's p orbital along the axis of Vzz holds 1.80 electrons, and the two across it 1.92 each on average. These counts move charge from anions to cations, so they compare only between sites with like neighbours, and to about 0.03 electron. In our tests an imbalance of under 0.2 electron followed the gradient poorly."]}, "run_times": {"this_property": ["r²SCAN+rVV10 single point with electric field gradients (16 atoms, 84 k-points): 16 s on 16 vCPUs (Intel Xeon).", "r²SCAN+rVV10 single point (16 atoms, 84 k-points): 19 s on 16 vCPUs (Intel Xeon).", "Together these used 9.3 vCPU-minutes."]}}